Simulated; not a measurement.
{"series": "Responses to fields and strains: Al0.75Sc0.25N with 4 X on cation sites, in a cell of 48 formula units, as a film at -2% strain", "what_changes": "the element X", "about": "These values are gathered from the members' own records, and the series may have further members that aren't given here. A pair of members is compared in the methods that have both. The methods disagree on it if two put it in opposite orders, each by more than any stated margin, and it's otherwise too close to tell if one is within that margin. Signs are counted likewise. A percentage is null where the mean size is within the margin. Agreement between methods doesn't show that they're right.", "quantities": [{"quantity": "the wurtzite phase's static permittivity along c", "methods_and_checks": ["DFT, for one domain at 0 K, from structures that the learned potential PET-MAD proposed. Each functional has its own relaxations. Against measurements, the static permittivity of stress-free cells in r²SCAN+rVV10 had errors of −35 to +15% (9 values) in AlN and its alloys."], "members": [{"member": "B", "r²SCAN+rVV10": 11.34, "r²SCAN": 11.37, "PBEsol": 12.12, "LDA": 11.92}, {"member": "Y", "r²SCAN+rVV10": 12.16, "r²SCAN": 12.19, "PBEsol": 12.94, "LDA": 12.73}, {"member": "La", "r²SCAN+rVV10": 13.88, "r²SCAN": 13.88, "PBEsol": 14.75, "LDA": 14.64}, {"member": "Ga", "r²SCAN+rVV10": 11.0, "r²SCAN": 11.04, "PBEsol": 11.68, "LDA": 11.43}], "agreement": {"margin": 0.05, "all methods": {"on_each_member's_sign": {"agree": 4, "disagree": 0}, "on_each_pair's_order": {"agree": 6, "disagree": 0}}, "r²SCAN against r²SCAN+rVV10": {"on_each_member's_sign": {"agree": 4, "disagree": 0}, "on_each_pair's_order": {"agree": 6, "disagree": 0}, "mean_difference": 0.025, "mean_absolute_difference_as_percent_of_the_mean_size": 0.2, "mean_absolute_difference_in_changes_between_members_as_percent_of_their_mean_size": 1.3}, "PBEsol against r²SCAN+rVV10": {"on_each_member's_sign": {"agree": 4, "disagree": 0}, "on_each_pair's_order": {"agree": 6, "disagree": 0}, "mean_difference": 0.777, "mean_absolute_difference_as_percent_of_the_mean_size": 6.4, "mean_absolute_difference_in_changes_between_members_as_percent_of_their_mean_size": 6.0}, "LDA against r²SCAN+rVV10": {"on_each_member's_sign": {"agree": 4, "disagree": 0}, "on_each_pair's_order": {"agree": 6, "disagree": 0}, "mean_difference": 0.585, "mean_absolute_difference_as_percent_of_the_mean_size": 4.8, "mean_absolute_difference_in_changes_between_members_as_percent_of_their_mean_size": 10.6}}}, {"quantity": "the wurtzite phase's e33, in C/m²", "methods_and_checks": ["DFT, for one domain at 0 K, from structures that the learned potential PET-MAD proposed. Each functional has its own relaxations. Against measurements, the constants e of stress-free cells in r²SCAN+rVV10 had errors of −13 to +24% (14 values) in AlN and its alloys."], "members": [{"member": "B", "r²SCAN+rVV10": 1.71, "r²SCAN": 1.63, "PBEsol": 1.82, "LDA": 1.96}, {"member": "Y", "r²SCAN+rVV10": 1.86, "r²SCAN": 1.79, "PBEsol": 1.96, "LDA": 2.08}, {"member": "La", "r²SCAN+rVV10": 1.9, "r²SCAN": 1.82, "PBEsol": 2.02, "LDA": 2.15}, {"member": "Ga", "r²SCAN+rVV10": 1.55, "r²SCAN": 1.49, "PBEsol": 1.6, "LDA": 1.69}], "agreement": {"margin": 0.015, "all methods": {"on_each_member's_sign": {"agree": 4, "disagree": 0}, "on_each_pair's_order": {"agree": 6, "disagree": 0}}, "r²SCAN against r²SCAN+rVV10": {"on_each_member's_sign": {"agree": 4, "disagree": 0}, "on_each_pair's_order": {"agree": 6, "disagree": 0}, "mean_difference": -0.0725, "mean_absolute_difference_as_percent_of_the_mean_size": 4.1, "mean_absolute_difference_in_changes_between_members_as_percent_of_their_mean_size": 5.8}, "PBEsol against r²SCAN+rVV10": {"on_each_member's_sign": {"agree": 4, "disagree": 0}, "on_each_pair's_order": {"agree": 6, "disagree": 0}, "mean_difference": 0.095, "mean_absolute_difference_as_percent_of_the_mean_size": 5.4, "mean_absolute_difference_in_changes_between_members_as_percent_of_their_mean_size": 18.3}, "LDA against r²SCAN+rVV10": {"on_each_member's_sign": {"agree": 4, "disagree": 0}, "on_each_pair's_order": {"agree": 6, "disagree": 0}, "mean_difference": 0.215, "mean_absolute_difference_as_percent_of_the_mean_size": 12.3, "mean_absolute_difference_in_changes_between_members_as_percent_of_their_mean_size": 30.0}}}, {"quantity": "the wurtzite phase's d33 with its plane clamped, in pm/V", "methods_and_checks": ["DFT, for one domain at 0 K, from structures that the learned potential PET-MAD proposed. Each functional has its own relaxations. Against measurements, the constants d of stress-free cells in r²SCAN+rVV10 had errors of −22 to +28% (9 values) in AlN and its alloys."], "members": [{"member": "B", "r²SCAN+rVV10": 5.82, "r²SCAN": 5.5, "PBEsol": 6.79, "LDA": 7.13}, {"member": "Y", "r²SCAN+rVV10": 7.11, "r²SCAN": 6.81, "PBEsol": 8.17, "LDA": 8.38}, {"member": "La", "r²SCAN+rVV10": 7.26, "r²SCAN": 7.01, "PBEsol": 8.49, "LDA": 8.62}, {"member": "Ga", "r²SCAN+rVV10": 5.04, "r²SCAN": 4.82, "PBEsol": 5.6, "LDA": 5.73}], "agreement": {"margin": 0.05, "all methods": {"on_each_member's_sign": {"agree": 4, "disagree": 0}, "on_each_pair's_order": {"agree": 6, "disagree": 0}}, "r²SCAN against r²SCAN+rVV10": {"on_each_member's_sign": {"agree": 4, "disagree": 0}, "on_each_pair's_order": {"agree": 6, "disagree": 0}, "mean_difference": -0.273, "mean_absolute_difference_as_percent_of_the_mean_size": 4.3, "mean_absolute_difference_in_changes_between_members_as_percent_of_their_mean_size": 4.4}, "PBEsol against r²SCAN+rVV10": {"on_each_member's_sign": {"agree": 4, "disagree": 0}, "on_each_pair's_order": {"agree": 6, "disagree": 0}, "mean_difference": 0.955, "mean_absolute_difference_as_percent_of_the_mean_size": 15.1, "mean_absolute_difference_in_changes_between_members_as_percent_of_their_mean_size": 26.4}, "LDA against r²SCAN+rVV10": {"on_each_member's_sign": {"agree": 4, "disagree": 0}, "on_each_pair's_order": {"agree": 6, "disagree": 0}, "mean_difference": 1.16, "mean_absolute_difference_as_percent_of_the_mean_size": 18.4, "mean_absolute_difference_in_changes_between_members_as_percent_of_their_mean_size": 25.8}}}, {"quantity": "the wurtzite phase's thickness coupling kt², in %", "methods_and_checks": ["DFT, for one domain at 0 K, from structures that the learned potential PET-MAD proposed. Each functional has its own relaxations. Against measurements, the coupling of stress-free cells in r²SCAN+rVV10 had errors of −4 to +94% (7 values) in AlN and its alloys."], "members": [{"member": "B", "r²SCAN+rVV10": 9.0, "r²SCAN": 8.2, "PBEsol": 10.3, "LDA": 11.7}, {"member": "Y", "r²SCAN+rVV10": 11.0, "r²SCAN": 10.1, "PBEsol": 12.3, "LDA": 13.4}, {"member": "La", "r²SCAN+rVV10": 10.1, "r²SCAN": 9.4, "PBEsol": 11.6, "LDA": 12.5}, {"member": "Ga", "r²SCAN+rVV10": 7.4, "r²SCAN": 6.8, "PBEsol": 8.0, "LDA": 8.7}], "agreement": {"margin": 0.15, "all methods": {"on_each_member's_sign": {"agree": 4, "disagree": 0}, "on_each_pair's_order": {"agree": 6, "disagree": 0}}, "r²SCAN against r²SCAN+rVV10": {"on_each_member's_sign": {"agree": 4, "disagree": 0}, "on_each_pair's_order": {"agree": 6, "disagree": 0}, "mean_difference": -0.75, "mean_absolute_difference_as_percent_of_the_mean_size": 8.0, "mean_absolute_difference_in_changes_between_members_as_percent_of_their_mean_size": 8.4}, "PBEsol against r²SCAN+rVV10": {"on_each_member's_sign": {"agree": 4, "disagree": 0}, "on_each_pair's_order": {"agree": 6, "disagree": 0}, "mean_difference": 1.18, "mean_absolute_difference_as_percent_of_the_mean_size": 12.5, "mean_absolute_difference_in_changes_between_members_as_percent_of_their_mean_size": 22.7}, "LDA against r²SCAN+rVV10": {"on_each_member's_sign": {"agree": 4, "disagree": 0}, "on_each_pair's_order": {"agree": 6, "disagree": 0}, "mean_difference": 2.2, "mean_absolute_difference_as_percent_of_the_mean_size": 23.5, "mean_absolute_difference_in_changes_between_members_as_percent_of_their_mean_size": 35.3}}}, {"quantity": "the wurtzite phase's C33, in GPa", "methods_and_checks": ["DFT, for one domain at 0 K, from structures that the learned potential PET-MAD proposed. Each functional has its own relaxations. Against measurements, the stiffness of stress-free cells in r²SCAN+rVV10 had errors of −16 to +14% (19 values) in AlN and its alloys."], "members": [{"member": "B", "r²SCAN+rVV10": 294.0, "r²SCAN": 296.0, "PBEsol": 268.0, "LDA": 275.0}, {"member": "Y", "r²SCAN+rVV10": 262.0, "r²SCAN": 263.0, "PBEsol": 240.0, "LDA": 248.0}, {"member": "La", "r²SCAN+rVV10": 261.0, "r²SCAN": 260.0, "PBEsol": 238.0, "LDA": 249.0}, {"member": "Ga", "r²SCAN+rVV10": 308.0, "r²SCAN": 308.0, "PBEsol": 285.0, "LDA": 296.0}], "agreement": {"margin": 1.5, "all methods": {"on_each_member's_sign": {"agree": 4, "disagree": 0}, "on_each_pair's_order": {"agree": 5, "disagree": 0, "too_close_to_tell": 1}}, "r²SCAN against r²SCAN+rVV10": {"on_each_member's_sign": {"agree": 4, "disagree": 0}, "on_each_pair's_order": {"agree": 5, "disagree": 0, "too_close_to_tell": 1}, "mean_difference": 0.5, "mean_absolute_difference_as_percent_of_the_mean_size": 0.4, "mean_absolute_difference_in_changes_between_members_as_percent_of_their_mean_size": 5.8}, "PBEsol against r²SCAN+rVV10": {"on_each_member's_sign": {"agree": 4, "disagree": 0}, "on_each_pair's_order": {"agree": 5, "disagree": 0, "too_close_to_tell": 1}, "mean_difference": -23.5, "mean_absolute_difference_as_percent_of_the_mean_size": 8.4, "mean_absolute_difference_in_changes_between_members_as_percent_of_their_mean_size": 6.9}, "LDA against r²SCAN+rVV10": {"on_each_member's_sign": {"agree": 4, "disagree": 0}, "on_each_pair's_order": {"agree": 5, "disagree": 0, "too_close_to_tell": 1}, "mean_difference": -14.2, "mean_absolute_difference_as_percent_of_the_mean_size": 5.1, "mean_absolute_difference_in_changes_between_members_as_percent_of_their_mean_size": 13.3}}}]}